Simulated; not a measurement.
{"formula": "TaSe2", "space_group": "P-3m1", "property": "optical response and colour of a metal", "method": {"name": "r²SCAN+rVV10", "program": "dft", "known_error": "In our tests on 21 metals, its reflectance near 633 nm missed the measured one by 4 percentage points in the median, but by 19 to 28 in copper, TiN and AuAl₂, and in an earlier test by 38 in VN."}, "notes": ["The spectrum is that of independent particles, without local fields or spin–orbit coupling. The free electrons' damping isn't calculated, but taken as 0.1 eV. The transitions between bands are smeared by 0.1 eV, and their lifetimes, which would smooth peaks and dips, are left out.", "Local fields would change ε most for light polarised perpendicular to its layers.", "The lowest plasmon is taken as the first energy at which ε₁ rises through zero with an ε₂ under 2, or under 5 if that zero is sharp. The strongest peak of energy loss can lie far higher. Over 8 eV ε₁ often grazes zero, so the plasmon can be many eV wide, and another zero could have counted. Its energy hasn't been tested against measurement."], "values": {"unscreened_plasma_energy_of_free_electrons_eV": 4.46, "least_unscreened_plasma_energy_over_polarisations_eV": 2.33, "polarisation_of_plasmon_and_onset": "across c", "lowest_plasmon_eV": 21.02, "interband_onset_eV": null, "reflectance_percent": {"450 nm": 21, "550 nm": 37, "633 nm": 49, "650 nm": 51}, "permittivity_at_633_nm": {"ε1": -1.1, "ε2": 4.7}, "dip_in_reflectance": {"wavelength_nm": 420, "reflectance_percent": 20}, "interband_ε2": {"0.5 eV": 10, "0.75 eV": 14, "1 eV": 16, "1.25 eV": 14, "1.5 eV": 11, "2 eV": 4.2, "3 eV": 3.3, "5 eV": 10}, "plasmonic_quality_−ε1/ε2_at_633_nm": 0.24, "colour_CIELAB": {"L*": 67, "a*": 7, "b*": 24, "C*": 25}, "sunlight_absorbed_by_an_opaque_piece_percent": 54, "daylight_through_a_10_nm_film_percent": 59, "width_of_hyperbolic_range_eV": 0.39, "absorption_of_a_small_sphere_in_water_um2_per_um3": {"400 to 700 nm": 24, "700 to 1350 nm": 5.9}, "mean_interband_ε2_from_800_to_2500_nm": 14}, "measured": ["Measured on TaSe2 (P63/mmc): plasma energy 0.746 eV (single crystal, along c, polarised reflectivity).", "Measured on TaSe2 (P63/mmc): plasma energy 0.746 eV (along c, from the spectral weight below 2,000 cm⁻¹, by infrared reflectivity, on a single crystal)."], "structure": {"cell": {"a": 3.485, "c": 6.306}, "sites": [["Ta", "1a", 0, 0, 0], ["Se", "2d", "1/3", "2/3", 0.2592]], "relaxed_in": "r²SCAN+rVV10", "starting_structure": "a calculated one from the Materials Project"}, "ground_state": {"method": "r²SCAN+rVV10", "program": "dft", "energy_above_hull_meV_per_atom": 28, "magnetic_order": "none"}, "notes_on_the_results": {"notes": ["A reflectance is a flat surface's at normal incidence, and the colour is that of its mirror reflection in daylight. They and ε are means over polarisations. The film is free-standing, and the sunlight is AM1.5G. The sphere is far smaller than the wavelength, and a value for a range is a mean over photon energy. The dip is the lowest clear local minimum from 390 to 750 nm, and its place is only rough.", "The crystal is so anisotropic that the film is calculated from the whole tensor of ε, and not from its mean. The film's value is the daylight that passes through flat grains which are much wider than the wavelength, averaged over all their orientations, for unpolarised light that falls face on. A single crystal 10 nm thick would pass 53 to 65%, depending on its orientation. A film whose grains are far smaller than its thickness would pass 59%, by Bruggeman's effective medium. We haven't tested either model of the grains against a measured film, and grains of a size between them can give a value outside both.", "The free electrons' plasma energy is 4.46 eV (5.2 across c and 2.3 along c). The plasmon is given for light polarised across c, where the crystal conducts best. That polarisation's ε₁ first rises through zero at 2.47 eV, but with an ε₂ of 3.5 that is too damped to count as a plasmon. With such a loss a zero counts only if its width is under a fifth of its energy, and this one's width is 0.84 eV. The lowest zero that is sharp, or has little loss, is the plasmon at 21.02 eV.", "Up to 8 eV, the mean ε₂ of the transitions between bands has local peaks of 16 at 1.0 eV and 11 at 6.4 eV. For light polarised across c, the ε₂ of the transitions between bands is already over 1 at 0.3 eV, the lowest energy that is looked at, so no onset is given. A clear window, in which it stays under 1 just above the plasmon, is looked for only where the plasmon lies under 5 eV.", "At 633 nm, by axis, ε is −5.6 + 5.5i across c and 7.9 + 3.0i along c. Depending on the polarisation, it reflects 61% across c and 25% along c, a contrast of 37 points by the unrounded values.", "Between 0.5 and 5 eV, a small sphere of it in water absorbs with its most prominent peak at 2.22 eV, where its cross-section for each volume is 37 μm² per μm³ and ε is −2.4 + 4.1i for the polarisation that absorbs most. The sphere's plasmon needs ε₁ near −3.5 and a small ε₂.", "From 1.58 eV to 1.97 eV the crystal is hyperbolic: ε₁ is negative for one polarisation and positive for another, and in both larger in size than ε₂. The loss matters least at 1.76 eV, where ε is −9.1 + 7.8i across c and 7.8 + 2.9i along c. Its lower end is set by the negative ε₁, and just beyond it ε is −13 + 13i across c. Its upper end is set by the negative ε₁, and just beyond it ε is −5.3 + 5.4i across c.", "The remaining notes are on the crystal's structure and ground state.", "The crystal lies 28 meV per atom above another structure of this formula, a measured one (COD 2310532) in space group P6_3/mmc."]}, "run_times": {"this_property": ["r²SCAN+rVV10 single point with independent-particle optics (3 atoms, 1,029 k-points, 25 empty bands): 7.0 min on 4 vCPUs (AMD EPYC)."]}}